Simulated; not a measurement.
{"formula": "Cd5SeS4", "space_group": "R3m", "property": "shifts of the vibrations at Γ with pressure", "method": {"name": "harmonic modes at Γ, from force constants by displacements in r²SCAN+rVV10, in cells with 2% less and more volume, with the shape and atoms relaxed", "program": "The DFT code, with our own scripts for the modes and their slopes", "known_error": "In our tests on 14 insulators without moments, half of 62 measured slopes, all under 10 cm⁻¹ per GPa, were met within 0.4, and nine in ten within 1.1."}, "notes": ["A Grüneisen parameter is −d ln ν/d ln V, and a slope is that times the frequency over the bulk modulus, both at zero pressure and 0 K.", "Under 50 cm⁻¹ neither a Grüneisen parameter nor a slope counts as a value, since a small error in the forces can change them much.", "In our tests, two codes' Grüneisen parameters differed by up to 0.15 for lines above 170 cm⁻¹, and mostly by up to 0.4 for those from 90 to 150, and none under 90 was compared. For a line near 90 cm⁻¹ that pressure softens fast, they were −5.9 and −4.4.", "Polar modes are taken at their transverse frequencies.", "The remaining notes are on the crystal's structure and ground state.", "The gap in r²SCAN+rVV10 is typically 20 to 30% too narrow, by our tests."], "structure": {"cell": {"a": 4.171, "c": 51.13}, "sites": [["Cd", "3a", 0, 0, 0], ["Cd", "3a", 0, 0, 0.1965], ["Cd", "3a", 0, 0, 0.3987], ["Cd", "3a", 0, 0, 0.5955], ["Cd", "3a", 0, 0, 0.7976], ["Se", "3a", 0, 0, 0.6471], ["S", "3a", 0, 0, 0.0494], ["S", "3a", 0, 0, 0.2461], ["S", "3a", 0, 0, 0.4483], ["S", "3a", 0, 0, 0.8472]], "relaxed_in": "r²SCAN+rVV10", "starting_structure": "a calculated one from the Alexandria database"}, "values": {"highest_mode_slope_cm-1_per_GPa": 6.6, "highest_mode_gruneisen_parameter": 1.34, "least_gruneisen_parameter_of_modes_from_50_cm-1": 0.8, "modes": [{"frequency_cm-1": 25, "symmetry": "E", "allowed_in": "Raman and infrared", "gruneisen_parameter": null, "slope_cm-1_per_GPa": null, "kinetic_energy_and_motion": "Cd 71%, Se 20%"}, {"frequency_cm-1": 28, "symmetry": "E", "allowed_in": "Raman and infrared", "gruneisen_parameter": null, "slope_cm-1_per_GPa": null, "kinetic_energy_and_motion": "Cd 79%, S 18%"}, {"frequency_cm-1": 35, "symmetry": "E", "allowed_in": "Raman and infrared", "gruneisen_parameter": null, "slope_cm-1_per_GPa": null, "kinetic_energy_and_motion": "Cd 80%, S 15%"}, {"frequency_cm-1": 38, "symmetry": "E", "allowed_in": "Raman and infrared", "gruneisen_parameter": null, "slope_cm-1_per_GPa": null, "kinetic_energy_and_motion": "Cd 83%, S 17%"}, {"frequency_cm-1": 78, "symmetry": "A1", "allowed_in": "Raman and infrared", "gruneisen_parameter": 1.0, "slope_cm-1_per_GPa": 1.2, "kinetic_energy_and_motion": "Cd 75%, Se 15%"}, {"frequency_cm-1": 82, "symmetry": "A1", "allowed_in": "Raman and infrared", "gruneisen_parameter": 1.1, "slope_cm-1_per_GPa": 1.4, "kinetic_energy_and_motion": "Cd 84%, S 16%"}, {"frequency_cm-1": 127, "symmetry": "A1", "allowed_in": "Raman and infrared", "gruneisen_parameter": 0.8, "slope_cm-1_per_GPa": 1.6, "kinetic_energy_and_motion": "Cd 92%"}, {"frequency_cm-1": 130, "symmetry": "A1", "allowed_in": "Raman and infrared", "gruneisen_parameter": 0.9, "slope_cm-1_per_GPa": 1.9, "kinetic_energy_and_motion": "Cd 94%"}, {"frequency_cm-1": 180, "symmetry": "E", "allowed_in": "Raman and infrared", "gruneisen_parameter": 1.52, "slope_cm-1_per_GPa": 4.5, "kinetic_energy_and_motion": "Se 61%, Cd 38%; stretches Cd–Se"}, {"frequency_cm-1": 193, "symmetry": "A1", "allowed_in": "Raman and infrared", "gruneisen_parameter": 1.66, "slope_cm-1_per_GPa": 5.2, "kinetic_energy_and_motion": "Se 62%, Cd 32%; stretches Cd–Se"}, {"frequency_cm-1": 232, "symmetry": "E", "allowed_in": "Raman and infrared", "gruneisen_parameter": 1.89, "slope_cm-1_per_GPa": 7.2, "kinetic_energy_and_motion": "S 78%, Cd 21%; stretches Cd–S"}, {"frequency_cm-1": 238, "symmetry": "E", "allowed_in": "Raman and infrared", "gruneisen_parameter": 1.89, "slope_cm-1_per_GPa": 7.4, "kinetic_energy_and_motion": "S 80%, Cd 20%; stretches Cd–S"}, {"frequency_cm-1": 244, "symmetry": "E", "allowed_in": "Raman and infrared", "gruneisen_parameter": 1.88, "slope_cm-1_per_GPa": 7.5, "kinetic_energy_and_motion": "S 82%, Cd 18%; stretches Cd–S"}, {"frequency_cm-1": 249, "symmetry": "E", "allowed_in": "Raman and infrared", "gruneisen_parameter": 1.87, "slope_cm-1_per_GPa": 7.6, "kinetic_energy_and_motion": "S 83%, Cd 17%; stretches Cd–S"}, {"frequency_cm-1": 250, "symmetry": "A1", "allowed_in": "Raman and infrared", "gruneisen_parameter": 1.52, "slope_cm-1_per_GPa": 6.2, "kinetic_energy_and_motion": "S 74%, Cd 17%; stretches Cd–S"}, {"frequency_cm-1": 296, "symmetry": "A1", "allowed_in": "Raman and infrared", "gruneisen_parameter": 1.19, "slope_cm-1_per_GPa": 5.7, "kinetic_energy_and_motion": "S 84%, Cd 16%; stretches Cd–S"}, {"frequency_cm-1": 297, "symmetry": "A1", "allowed_in": "Raman and infrared", "gruneisen_parameter": 1.26, "slope_cm-1_per_GPa": 6.1, "kinetic_energy_and_motion": "S 89%; stretches Cd–S"}, {"frequency_cm-1": 299, "symmetry": "A1", "allowed_in": "Raman and infrared", "gruneisen_parameter": 1.34, "slope_cm-1_per_GPa": 6.6, "kinetic_energy_and_motion": "S 94%; stretches Cd–S"}], "bulk_modulus_GPa": 61, "percent_change_of_axes_for_1_percent_of_volume": {"a": 0.34, "c": 0.33}}, "ground_state": {"method": "r²SCAN+rVV10", "program": "dft", "energy_above_hull_meV_per_atom": 7, "magnetic_order": "none"}, "notes_on_the_results": {"notes": ["A separate calculation of its harmonic spectrum, by frozen waves, found no imaginary mode at its own wavevectors."]}, "run_times": {"this_property": ["r²SCAN+rVV10 relaxation in a fixed cell, 5 runs (10 atoms, 196 k-points): from 9 s (2 steps) to 17 s (4 steps) on 16 vCPUs (AMD EPYC), summing to 65 s.", "r²SCAN+rVV10 finite-difference Γ-point phonons with their ground state, 4 runs (10 atoms): from 80 s (121 k-points) to 3.4 min (361 k-points) on 16 vCPUs (AMD EPYC), summing to 10 min.", "Together these used 3.1 vCPU-hours."]}}